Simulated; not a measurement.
{"formula": "La2Zr2O7", "space_group": "Fd-3m", "property": "relaxed structure and ground state", "method": {"name": "r²SCAN", "program": "dft", "in_general": "The crystal is relaxed with density functional theory in a plane-wave PAW code, using r²SCAN, a meta-GGA functional, with spin. DFT starts from a learned potential's guess (PET-MAD or PET-OMat) where that lies near the starting structure, and from the starting structure too where the guess goes far. A few collinear magnetic orders are tried wherever a moment survives, and the relaxation keeps the starting symmetry unless such an order lowers it. All this is at 0 K, for perfectly ordered crystals, without zero-point energy, spin–orbit coupling, a Hubbard U or long-range dispersion forces."}, "values": {"volume_Å3_per_atom": 14.37, "density_g_per_cm3": 6.01, "formation_energy_eV_per_atom": -3.801, "cohesive_energy_eV_per_atom": 7.36, "band_gap_eV": 4.56, "least_direct_gap_eV": 4.56, "magnetic_order": "none"}, "structure": {"origin_choice": 2, "cell": {"a": 10.814}, "sites": [["La", "16c", 0, 0, 0], ["Zr", "16d", 0.5, 0.5, 0.5], ["O", "8a", 0.125, 0.125, 0.125], ["O", "48f", 0.4184, 0.125, 0.125]], "relaxed_in": "r²SCAN", "starting_structure": "a measured one from the Crystallography Open Database", "before_relaxation": {"space_group": "Fd-3m", "origin_choice": 2, "cell": {"a": 10.786}, "sites": [["La", "16c", 0, 0, 0], ["Zr", "16d", 0.5, 0.5, 0.5], ["O", "8a", 0.125, 0.125, 0.125], ["O", "48f", 0.42, 0.125, 0.125]]}}, "measured": ["Measured at an unlisted temperature: a = 10.786 Å (Deiseroth and Müller-Buschbaum, Zeitschrift für anorganische und allgemeine Chemie, 1970; COD 2002248). The relaxed volume is 0.8% larger. In the measured cell, the relaxed fractional coordinates put every atom within 0.02 Å of its measured place."], "notes_on_the_results": {"notes": ["Relaxed La₂Zr₂O₇: space group Fd-3m, 22 atoms in the primitive cell, 14.37 Å³ per atom, 6.01 g/cm³", "Neighbours: La has 8 O (2 at 2.34 and 6 at 2.64 Å, the nearest two 180° apart). Zr has 6 O at 2.11 Å [ZrO₆ octahedron, angles 83 to 97°]. O1 has 4 La at 2.34 Å. O2 has 2 Zr at 2.11 Å (130° apart) and 2 La at 2.64 Å. The shortest La–La distance is 3.82 Å, La–Zr 3.82 Å and Zr–Zr 3.82 Å.", "Formation energy: −3.801 eV per atom, from double hcp La (space group P6_3/mmc), ω-Zr (space group P6/mmm, lower in r²SCAN than its usual form) and O₂ molecules.", "Magnetism: no moments survive from a start with parallel spins.", "Band gap (r²SCAN): 4.56 eV, direct, at Γ."]}, "run_times": {"this_calculation": ["r²SCAN single point, 2 runs (22 atoms): 7 s (3×3×3 k-mesh, spin-polarised) and 15 s (5×5×5 k-mesh) on 4 vCPUs (Intel Xeon).", "r²SCAN relaxation (22 atoms, 3×3×3 k-mesh, 5 steps): 6 s on 4 vCPUs (AMD EPYC 9R45).", "r²SCAN single point with band energies, 2 runs (22 atoms, 3×3×3 k-mesh): 4 s (bands at 5 k-points) and 16 s (bands at 20 k-points) on 4 vCPUs.", "Together these used 3.2 vCPU-minutes."]}}